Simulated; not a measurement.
{"material": "P2₁/m MoTe₂(001) on R-3m Bi(01-12)", "family": "joints between two conductors", "design": {"substrate": "Bi", "film": "MoTe2 P2_1/m", "fit": 1}, "method": "One abrupt interface between two stoichiometric slabs in vacuum, at 0 K, with the film strained to the substrate. Indices are on the axes of each space group's standard setting. Each crystal was relaxed beforehand in r²SCAN+rVV10 in VASP. The learned potential PET-MAD ranked its faces and endings, and with D3 chose the arrangement, and but for magnetic metals and some other magnets set the film's thinning and inner displacements and each slab's far face, which DFT holds as they are. r²SCAN+rVV10 in our DFT code (PAW, 480 eV, dipole correction) relaxed up to 6 Å on each side of the interface, and the same atoms of each slab alone, for up to three pairs of endings. The values are those of the pair with the highest work of separation less the cost of its two cuts, which is the potential's less what the bare slabs gain in DFT.", "check_against_measurements": {"summary": "The works were compared with published values for 30 pairs. The 6 pairs of solid elements, whose values rest on estimated surface energies, were 0.27 J/m² off (root mean square), but the 24 of a metal on a carbide, nitride or boride, mostly measured as liquid drops and then raised by 28% (the median by which the solid metals' calculated surface energies exceed their liquids' measured surface tensions), were 1.3 J/m² too high on average, and their differences hardly beat predicting none (1.15 against 1.26 J/m²). The work functions of 41 faces, nearly all of elements, were 0.31 eV off, and 0.11 eV too low on average. Works between other compounds, and the distance, are unchecked. About a fifth of the library was added after this comparison: most of its magnets, ordered alloys and semimetals, every crystal of over 24 atoms, and those with Pr, Nd or a noble gas.", "properties": {"work of separation": {"bar": "missed, with an error in a change of 1.18 J/m², against a bar of 0.45 and 1.44 for predicting no change", "least_change_taken_as_resolved": "1.45 J/m²"}, "contact potential": {"bar": "missed, with an error in a change of 0.41 eV, against a bar of 0.30 and 0.82 for predicting no change", "least_change_taken_as_resolved": "0.45 eV"}}}, "warnings": ["So thin a slab of Bi(01-12) tends to pair its four planes into two bilayers, and then lacks the bulk's interior.", "Nothing tests how far the two crystals would react in time, or whether this interface could be grown. Other faces, endings or oxygen contents can give very different values."], "caution": "Some of these results are doubtful; see the notes after them.", "substrate": {"formula": "Bi", "space_group": "R-3m", "lattice_lengths_A": [4.524, 4.524, 12.052], "face": "(01-12)", "cells_in_the_ending": 1, "outer_planes_before_relaxing": "Bi₂, Bi₂ at 3.4 Å", "bare_work_function_eV": 4.1}, "film": {"formula": "MoTe2", "space_group": "P2_1/m", "lattice_lengths_A": [6.331, 3.497, 14.167], "face": "(001)", "cells_in_the_ending": 1, "outer_planes_before_relaxing": "Te, Te at 0.6 Å, Mo₂ at 2.1 Å", "on_the_relaxed_bare_face": "each element's outermost atom lies at a depth of 0.0 Å for Te and 2.0 Å for Mo", "note": "The lattice lengths are the unstrained crystal's, and the bare levels the strained film's.", "bare_work_function_eV": 4.64}, "fit": "6 cells of MoTe₂(001) on 6 of Bi(01-12), with [010] along [4-1-3-1], in 130.1 Å² and 120 atoms; the film is strained by +0.4% and −2.5% in the plane and +1.9% along its normal", "values": {"work_of_separation_J_per_m2": 0.41, "shortest_distance_across_A": 3.51, "contact_potential_eV": 0.54}, "standard_errors": {"contact_potential_eV": 0.07}, "definitions": {"work_of_separation_J_per_m2": "The energy to part the interface into two relaxed slabs, with the film still strained.", "shortest_distance_across_A": "The shortest distance between an atom of the substrate and one of the film.", "contact_potential_eV": "The film's work function less the substrate's, on the bare faces that join.", "standard_errors": "Rough allowances for tied endings, a field in a slab, charge in r²SCAN's bands or a semimetal's gap on the k-mesh. They aren't statistical, and leave out the method's own error."}, "search": ["the learned potential PET-MAD, with D3's dispersion, relaxed 32 placings of 2 pairs of endings, and has a work of separation of 0.43 J/m² for this one", "Bi ends, before relaxing and in one cell of its face, in Bi₂, Bi₂ at 3.4 Å", "MoTe₂ ends, before relaxing and in one cell of its face, in Te, Te at 0.6 Å, Mo₂ at 2.1 Å"], "other_endings": ["in the same DFT with MoTe₂ ending in another arrangement of the same planes, which ranks 0.00 J/m² behind: contact potential +0.53 eV and work of separation 0.40 J/m², with a bare work function of 4.62 eV for MoTe₂ and Te–Bi nearest across (its joined cell's furthest atom, of Bi, moved 0.45 Å)", "another pair of endings ties with the first, in this ranking or in the potential's alone, so its values could have come first"], "bonding": "shortest distance across 3.51 Å (Te–Bi, the film's atom first); contacts within 1.17 times their covalent radii and 0.7 Å of both atoms' shortest: none", "structure": {"cell_A": [[9.047, 4.792, 0.0], [-9.047, 9.583, 0.0], [0.0, 0.0, 38.4]], "symbols": "Bi Bi Bi Bi Bi Bi Bi Bi Bi Bi Bi Bi Bi Bi Bi Bi Bi Bi Bi Bi Bi Bi Bi Bi Bi Bi Bi Bi Bi Bi Bi Bi Bi Bi Bi Bi Bi Bi Bi Bi Bi Bi Bi Bi Bi Bi Bi Bi Te Te Mo Mo Te Te Te Te Mo Mo Te Te Te Te Mo Mo Te Te Te Te Mo Mo Te Te Te Te Mo Mo Te Te Te Te Mo Mo Te Te Te Te Mo Mo Te Te Te Te Mo Mo Te Te Te Te Mo Mo Te Te Te Te Mo Mo Te Te Te Te Mo Mo Te Te Te Te Mo Mo Te Te", "substrate_atoms": 48, "positions_from_the_learned_potential_A": [[-4.53, 7.82, 7.16], [-2.27, 5.05, 7.23], [-2.27, 5.34, 10.28], [-4.53, 7.4, 10.24], [0.01, 7.77, 13.7], [-2.26, 5.01, 13.68], [-2.26, 5.4, 16.7], [-4.53, 7.42, 16.88], [4.51, 3.03, 7.16], [-2.27, 9.84, 7.23], [-2.27, 10.13, 10.28], [4.52, 2.61, 10.24], [-0.02, 12.53, 13.63], [-2.29, 9.78, 13.73], [-2.27, 10.11, 16.76], [4.49, 2.59, 16.74], [-0.01, 3.03, 7.16], [-6.79, 9.84, 7.23], [-6.79, 10.13, 10.28], [-0.01, 2.61, 10.24], [4.52, 2.96, 13.72], [-6.82, 9.79, 13.66], [-6.85, 10.15, 16.69], [-0.04, 2.63, 16.94], [-0.01, 7.82, 7.16], [2.25, 5.05, 7.23], [2.25, 5.34, 10.28], [-0.01, 7.4, 10.24], [4.53, 7.74, 13.67], [2.23, 4.98, 13.75], [2.28, 5.35, 16.76], [0.01, 7.42, 16.73], [-0.01, 12.61, 7.16], [2.25, 9.84, 7.23], [2.25, 10.13, 10.28], [-0.01, 12.19, 10.24], [-4.56, 7.74, 13.81], [2.28, 9.81, 13.85], [2.27, 10.13, 16.92], [-0.0, 12.16, 16.66], [4.51, 7.82, 7.16], [6.78, 5.05, 7.23], [6.78, 5.34, 10.28], [4.52, 7.4, 10.24], [-0.04, 2.93, 13.84], [6.79, 5.01, 13.85], [6.78, 5.31, 16.95], [4.56, 7.38, 16.7], [1.9, 2.58, 31.24], [-7.15, 8.59, 30.66], [0.72, 1.18, 29.27], [-4.9, 7.98, 29.07], [-6.08, 10.16, 27.7], [-0.06, 2.59, 27.11], [-7.88, 9.92, 24.17], [1.16, 3.92, 23.58], [2.35, 1.75, 22.2], [-7.12, 8.51, 22.02], [0.1, 2.34, 20.64], [-5.9, 9.9, 20.07], [-1.11, 8.17, 31.24], [-1.12, 4.59, 30.66], [-2.3, 6.77, 29.27], [1.13, 3.99, 29.07], [-0.05, 6.17, 27.7], [-3.07, 8.18, 27.11], [-1.86, 5.93, 24.15], [-1.84, 9.51, 23.57], [-0.67, 7.33, 22.19], [-1.09, 4.51, 22.01], [-2.92, 7.93, 20.61], [0.11, 5.89, 20.04], [7.94, 5.78, 31.24], [-1.12, 11.78, 30.66], [6.75, 4.37, 29.27], [1.13, 11.18, 29.07], [-0.05, 13.35, 27.7], [5.98, 5.78, 27.11], [-1.85, 13.11, 24.17], [-1.86, 2.33, 23.58], [8.37, 4.94, 22.21], [-1.07, 11.71, 22.01], [6.11, 5.54, 20.64], [0.11, 13.13, 20.06], [-4.13, 6.58, 31.24], [4.91, 7.79, 30.66], [3.73, 9.96, 29.27], [-1.89, 2.39, 29.07], [-3.06, 4.57, 27.7], [-6.09, 6.58, 27.11], [4.17, 9.12, 24.16], [-4.86, 7.92, 23.57], [-3.69, 5.74, 22.19], [4.93, 7.71, 22.01], [-5.95, 6.34, 20.63], [-2.92, 4.3, 20.04], [4.92, 4.18, 31.24], [-4.14, 10.18, 30.66], [3.73, 2.78, 29.27], [-1.89, 9.58, 29.07], [-3.06, 11.76, 27.7], [2.96, 4.18, 27.11], [-4.87, 11.51, 24.17], [4.17, 5.52, 23.58], [5.36, 3.35, 22.21], [-4.08, 10.11, 22.02], [3.12, 3.94, 20.63], [-2.9, 11.52, 20.06], [1.9, 9.77, 31.24], [1.9, 6.19, 30.66], [0.72, 8.37, 29.27], [4.15, 5.59, 29.07], [2.97, 7.76, 27.7], [-0.06, 9.77, 27.11], [1.15, 7.52, 24.16], [1.17, 11.11, 23.58], [2.33, 8.94, 22.2], [1.93, 6.11, 22.01], [0.09, 9.53, 20.61], [3.09, 7.52, 20.05]], "relaxed_positions_A": [[-4.53, 7.82, 7.16], [-2.27, 5.05, 7.23], [-2.27, 5.34, 10.28], [-4.53, 7.4, 10.24], [0.0, 7.76, 13.67], [-2.24, 5.03, 13.66], [-2.27, 5.41, 16.72], [-4.52, 7.43, 16.87], [4.51, 3.03, 7.16], [-2.27, 9.84, 7.23], [-2.27, 10.13, 10.28], [4.52, 2.61, 10.24], [-0.05, 12.52, 13.59], [-2.27, 9.78, 13.71], [-2.29, 10.1, 16.77], [4.5, 2.57, 16.76], [-0.01, 3.03, 7.16], [-6.79, 9.84, 7.23], [-6.79, 10.13, 10.28], [-0.01, 2.61, 10.24], [4.5, 2.94, 13.7], [-6.8, 9.79, 13.65], [-6.87, 10.13, 16.7], [-0.02, 2.62, 16.88], [-0.01, 7.82, 7.16], [2.25, 5.05, 7.23], [2.25, 5.34, 10.28], [-0.01, 7.4, 10.24], [4.51, 7.76, 13.64], [2.26, 5.0, 13.75], [2.27, 5.35, 16.79], [0.04, 7.43, 16.72], [-0.01, 12.61, 7.16], [2.25, 9.84, 7.23], [2.25, 10.13, 10.28], [-0.01, 12.19, 10.24], [-4.58, 7.72, 13.77], [2.29, 9.83, 13.83], [2.24, 10.14, 16.93], [0.0, 12.15, 16.65], [4.51, 7.82, 7.16], [6.78, 5.05, 7.23], [6.78, 5.34, 10.28], [4.52, 7.4, 10.24], [-0.04, 2.94, 13.77], [6.79, 5.01, 13.81], [6.76, 5.32, 16.93], [4.57, 7.39, 16.7], [1.66, 3.05, 31.36], [-7.4, 9.06, 30.79], [0.47, 1.65, 29.4], [-5.15, 8.45, 29.2], [-6.33, 10.63, 27.83], [-0.3, 3.06, 27.23], [-7.89, 9.93, 24.17], [1.18, 3.9, 23.57], [2.36, 1.73, 22.19], [-7.1, 8.49, 22.02], [0.09, 2.33, 20.64], [-5.88, 9.86, 20.06], [-1.36, 8.64, 31.36], [-1.37, 5.06, 30.79], [-2.55, 7.24, 29.4], [0.88, 4.46, 29.2], [-0.3, 6.64, 27.83], [-3.32, 8.65, 27.23], [-1.86, 5.94, 24.16], [-1.82, 9.49, 23.57], [-0.65, 7.32, 22.18], [-1.09, 4.49, 22.01], [-2.91, 7.93, 20.6], [0.12, 5.85, 20.05], [7.69, 6.25, 31.36], [-1.37, 12.25, 30.79], [6.5, 4.84, 29.4], [0.88, 11.65, 29.2], [-0.3, 13.82, 27.83], [5.73, 6.25, 27.23], [-1.86, 13.12, 24.18], [-1.84, 2.31, 23.58], [8.38, 4.93, 22.2], [-1.07, 11.69, 22.02], [6.12, 5.53, 20.64], [0.12, 13.09, 20.06], [-4.38, 7.05, 31.36], [4.66, 8.26, 30.79], [3.48, 10.43, 29.4], [-2.13, 2.86, 29.2], [-3.31, 5.04, 27.83], [-6.34, 7.05, 27.23], [4.17, 9.15, 24.16], [-4.84, 7.89, 23.57], [-3.67, 5.73, 22.18], [4.93, 7.69, 22.02], [-5.94, 6.32, 20.62], [-2.9, 4.26, 20.05], [4.67, 4.65, 31.36], [-4.38, 10.65, 30.79], [3.48, 3.25, 29.4], [-2.13, 10.05, 29.2], [-3.31, 12.23, 27.83], [2.71, 4.65, 27.23], [-4.88, 11.52, 24.17], [4.18, 5.5, 23.58], [5.37, 3.33, 22.2], [-4.07, 10.1, 22.02], [3.11, 3.93, 20.61], [-2.89, 11.5, 20.06], [1.66, 10.24, 31.36], [1.65, 6.66, 30.79], [0.47, 8.84, 29.4], [3.9, 6.06, 29.2], [2.72, 8.23, 27.83], [-0.3, 10.24, 27.23], [1.15, 7.54, 24.16], [1.18, 11.09, 23.58], [2.35, 8.92, 22.19], [1.93, 6.09, 22.01], [0.09, 9.52, 20.6], [3.12, 7.49, 20.05]], "largest_force_eV_per_A": 0.043}, "notes_on_the_results": {"warnings": ["Bi has few states at its Fermi level, which its faces, strain or doping can therefore move, and it's calculated without spin–orbit coupling. On this k-mesh its slab shows a gap of 0.15 eV, within which that level is unsure, and the standard errors allow half of it.", "MoTe₂ has few states at its Fermi level, which its faces, strain or doping can therefore move, and it's calculated without spin–orbit coupling."]}, "run_times": ["structure search with the learned potential PET-MAD and D3 (120 atoms): 135 s on 16 vCPUs (AMD EPYC).", "r²SCAN+rVV10 relaxation of a slab in our DFT code, 5 runs (48 to 120 atoms): 65 to 611 s each on 16 vCPUs (Intel Xeon).", "r²SCAN+rVV10 single point of a slab in our DFT code, 2 runs (120 atoms): 464 to 535 s each on 60 vCPUs (Intel Xeon).", "r²SCAN+rVV10 single point of a slab in our DFT code, 3 runs (48 to 72 atoms): 112 to 176 s each on 16 vCPUs (Intel Xeon)."]}